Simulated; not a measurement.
{"formula": "Ba3SiO5", "space_group": "I4/mcm", "property": "dielectric response", "method": {"name": "r²SCAN perturbation theory, at 0 K", "program": "dft", "known_error": "In our tests against measurements, in r²SCAN, electronic permittivities of main-group and closed-shell compounds were typically 4% too high (65 crystals), and static ones from 20 to 40 were 16% off (20, mostly measured at room temperature)."}, "notes": ["The indices and the reflectance, at normal incidence, hold well below the gap and above the vibrations, and the polarisability is by Clausius and Mossotti's relation. A single permittivity is a mean over directions, and the single index and the reflectance follow from the mean electronic permittivity. The principal indices are listed lowest first, and the birefringence is their spread.", "Tensors have x along a and y in the plane of a and b, and a Born tensor is that of the atom at its site's listed position, with a row for each direction of the field. An element's sites are numbered in the structure's order.", "The listed frequencies are harmonic, at Γ and transverse, with each degenerate set given once. Stability away from Γ wasn't calculated.", "The remaining notes are on the crystal's structure and ground state.", "The gap in r²SCAN is typically 20 to 30% too narrow, by our tests."], "values": {"static_permittivity": 22.9, "electronic_permittivity": 3.56, "ionic_permittivity": 19.3, "refractive_index": 1.89, "principal_refractive_indices": [1.88, 1.89, 1.89], "birefringence": 0.01, "reflectance_below_the_gap": 0.094, "electronic_polarisability_Å3_per_formula_unit": 16.5, "static_permittivity_tensor": [[20.3, 0, 0], [0, 20.3, 0], [0, 0, 27.9]], "electronic_permittivity_tensor": [[3.57, 0, 0], [0, 3.57, 0], [0, 0, 3.53]], "born_charges_e": [{"site": "Ba1", "mean": 2.71, "tensor": [[2.6, 0, 0], [0, 2.6, 0], [0, 0, 2.93]]}, {"site": "Ba2", "mean": 2.73, "tensor": [[2.84, -0.1, 0], [-0.1, 2.84, 0], [0, 0, 2.51]]}, {"site": "Si", "mean": 2.91, "tensor": [[2.72, 0, 0], [0, 2.72, 0], [0, 0, 3.29]]}, {"site": "O1", "mean": -2.65, "tensor": [[-2.73, 0.13, 0], [-0.13, -2.73, 0], [0, 0, -2.48]]}, {"site": "O2", "mean": -2.11, "tensor": [[-2.07, -0.23, -0.33], [-0.23, -2.07, -0.33], [-0.35, -0.35, -2.19]]}], "infrared_active_frequencies_cm-1": [73, 85, 118, 128, 141, 165, 174, 247, 339, 493, 495, 875, 892], "permittivity_that_each_adds": [2.27, 5.29, 0.0, 1.92, 5.36, 2.64, 0.01, 1.21, 0.08, 0.11, 0.05, 0.23, 0.15], "other_optical_frequencies_cm-1": [43, 62, 79, 91, 95, 104, 105, 121, 130, 140, 186, 197, 203, 227, 320, 340, 381, 399, 486, 518, 820, 821, 877, 898], "highest_polar_longitudinal_frequency_cm-1": 953}, "structure": {"cell": {"a": 7.299, "c": 11.274}, "sites": [["Ba", "4a", 0, 0, 0.25], ["Ba", "8h", 0.1825, 0.6825, 0], ["Si", "4b", 0, 0.5, 0.25], ["O", "4c", 0, 0, 0], ["O", "16l", 0.1272, 0.6272, 0.3373]], "relaxed_in": "r²SCAN", "starting_structure": "a measured one from the Crystallography Open Database"}, "ground_state": {"method": "r²SCAN", "program": "dft", "energy_above_hull_meV_per_atom": 0, "magnetic_order": "none"}, "notes_on_the_results": {"notes": ["Of the 19.3 that the ions add to the mean permittivity, 5.36 comes from the vibration at 141 cm⁻¹ (kinetic energy 44% O, 44% Ba and 12% Si), 5.29 from that at 85 cm⁻¹ (65% Ba and 33% O) and 2.64 from that at 165 cm⁻¹ (48% O and 48% Ba). The lowest vibration that adds 0.1 or more is at 73 cm⁻¹ (90% Ba), and adds 2.27. The polar vibrations' mean frequency, weighted by what each adds and taken over inverse squares, is 108 cm⁻¹.", "The lowest optical vibration's kinetic energy is 91% Ba, and the highest one's 53% O and 47% Si.", "The structure's symmetry forbids piezoelectricity."]}, "run_times": {"this_property": ["r²SCAN DFPT Γ-point phonons, permittivity and Born charges with their ground state (18 atoms, 32 k-points, 64-point k-mesh for the field's response in a reduced basis): 3.0 min on 16 vCPUs (AMD EPYC)."]}}